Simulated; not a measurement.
{"formula": "HfSe5", "space_group": "Cmcm", "property": "plasma frequency and Fermi velocity", "method": {"name": "r²SCAN+rVV10", "program": "The DFT code and BoltzTraP2 26.3.1", "known_error": "In our tests on 28 metals, its plasma frequencies missed the measured ones by 13% in the median and were mostly too high, most of all in the magnets Fe and FeSn, at 1.7 and 2.6 times the measured."}, "notes": ["The remaining notes are on the crystal's structure and ground state.", "The ground state's two gaps alone don't show whether spin–orbit coupling has inverted the bands."], "caution": "Some of these results are doubtful; see the notes after them.", "values": {"plasma_frequency_eV": null, "rms_fermi_velocity_1e5_m_per_s": null, "resistivity_times_mean_free_path_1e-16_ohm_m2": null}, "structure": {"cell": {"a": 3.679, "b": 13.747, "c": 12.333}, "sites": [["Hf", "4c", 0, 0.178, 0.25], ["Se", "4c", 0, 0.8235, 0.25], ["Se", "8f", 0, 0.2829, 0.0606], ["Se", "8f", 0, 0.4382, 0.6536]], "relaxed_in": "r²SCAN+rVV10", "starting_structure": "a calculated one from the Open Quantum Materials Database"}, "ground_state": {"method": "r²SCAN+rVV10", "program": "dft", "energy_above_hull_meV_per_atom": 29, "magnetic_order": "none"}, "notes_on_the_results": {"notes": ["The sums over the Fermi surface are at 300 K, without spin–orbit coupling. The plasma frequency is Drude's, unscreened. All electrons are taken to have one mean free path λ, which isn't calculated. Correlations that make electrons heavier are left out. The figures below failed a check, so they are only a guide, and aren't given as values.", "The plasma frequency is 0.61 eV along a, 0.45 along c and 0.10 along b, with a root mean square of 0.44. The root-mean-square velocity is 6.49 × 10⁵ m/s. On their own k-mesh, these sums have 0.005 states per eV and atom at the Fermi level.", "The resistivity times λ is 968 × 10⁻¹⁶ Ω m² along a, 1500 along c and 23000 along b, with a harmonic mean of 1700. A product of over 999 isn't given as a value, since it is only rough, and the k-mesh's noise can make it far too low.", "With under 0.02 states per eV and atom at the Fermi level the sums are unsure, since the k-meshes may miss or misjudge such small pockets of carriers. The valence and conduction bands overlap by next to nothing, if at all, so the number of carriers depends strongly on the temperature.", "These figures aren't settled: between the two densest k-meshes that were used, the lowest, the middle and the highest plasma frequency differ by 0.01, 0.05 and 0.09 eV, and their root mean square by 13%.", "A plasma frequency under 0.2 eV may be mostly the k-mesh's noise.", "These figures fail our check of the slopes at some points, where the interpolated ones are about 13% too shallow.", "The remaining notes are on the crystal's structure and ground state.", "The ground state's bands, in r²SCAN+rVV10, touch or overlap only slightly, and that functional can close a real gap."]}, "run_times": {"this_property": ["r²SCAN+rVV10 single point with band energies, 26 runs (12 atoms, 80 k-points): from 11 s (bands at 54 k-points) to 1.8 min (bands at 1,636 k-points) on 16 vCPUs (AMD EPYC), summing to 27 min.", "BoltzTraP2, band interpolation and Boltzmann transport, 5 runs (12 atoms): from 2 s (2 bands, 54 irreducible k-points) to 23 s (3 bands, 2,255 irreducible k-points) on 4 vCPUs (Intel Xeon), summing to 34 s.", "BoltzTraP2, band interpolation and Boltzmann transport, 2 runs (12 atoms, 3 bands): 2.1 min (6,240 irreducible k-points) and 19 min (16,360 irreducible k-points) on 32 vCPUs (AMD EPYC).", "Together these used 19 vCPU-hours."]}}